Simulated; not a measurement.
{"formula": "LaBi", "space_group": "Fm-3m", "property": "electron–phonon coupling and superconductivity", "method": {"name": "An attempt at harmonic phonons and their coupling to the electrons by linear response in PBEsol, with spin–orbit coupling, and then at the isotropic Eliashberg equations, with an assumed μ* of 0.13, the conventional value (arXiv:cond-mat/9604124), which we take at the phonons' root mean square energy", "program": "dft"}, "notes": ["The second relaxation and the linear response have no dispersion forces.", "The second relaxation has no spin–orbit coupling.", "It's in PBEsol since the DFT code's linear response in r²SCAN doesn't take spin–orbit coupling."], "caution": "Some of these results are doubtful; see the notes after them.", "structure": {"cell": {"a": 6.626}, "sites": [["La", "4a", 0, 0, 0], ["Bi", "4b", 0.5, 0.5, 0.5]], "relaxed_in": "r²SCAN+rVV10", "starting_structure": "a calculated one from the Materials Project"}, "values": {"electron_phonon_coupling_lambda": null, "superconducting_temperature_K": null}, "measured": ["The measured resistivity is 49.5 μΩ cm, at 300 K, by electrical transport measurement, on a single crystal (Kumar et al., arXiv:1601.07494, 2016).", "A measured resistivity includes scattering by defects, and in a magnet by spins."], "ground_state": {"method": "r²SCAN+rVV10", "program": "dft", "energy_above_hull_meV_per_atom": 0, "magnetic_order": "none"}, "notes_on_the_results": {"notes": ["No value is given. The run for the linear response has 3.8 times as many states at the Fermi level as the ground state's, so its coupling could be that of another state. Relaxed again, its volume is 3.1% smaller.", "The run's numbers follow all the same. They may be far off.", "The DFT code relaxed the crystal again in PBEsol, where its volume is 3.1% smaller. Linear response gave its harmonic phonons and their coupling to the electrons, with spin–orbit coupling, on a mesh that stands for a supercell 14 Å wide. The electrons' smearing of 0.4 eV, with which the phonons were calculated, can hide a weak charge-density wave. For the sums over the Fermi surface, the phonons and their coupling were interpolated onto a much denser mesh.", "Coupling: λ = 0.15, with 0.30 states per eV per atom at PBEsol's Fermi level. The density of states is averaged over much less than 0.1 eV, and a mean over that range differs from it. The phonons that couple have a logarithmic mean of 9.8 meV and a root mean square of 11.4 meV, so λ⟨ω²⟩ = 19 meV². That product goes inversely as the mass of the atoms that move, so it weighs light atoms most, and compares the strength of scattering only between crystals of like masses. The highest phonon is 16.2 meV.", "Phonons under 13.5 meV give half of λ. By wavevector, the 9% of the zone that couples most strongly gives half. The three lowest of the 6 branches give 48%. By the atoms that move, La gives 0.07 and Bi gives 0.08.", "Transition: the isotropic Eliashberg equations give none down to 0.1 K with an assumed repulsion of μ* = 0.13, or even 0.10.", "The coupling makes the electrons 1 + λ = 1.15 times as heavy, and with that their heat capacity over the temperature is γ = 1.62 mJ/(mol K²) per formula unit. The bands alone give a plasma energy of E = 1.7 eV and a Fermi speed of v = 0.35 × 10⁶ m/s, in the mean over directions. With no isotropic transition, no gap, penetration depth or coherence length is given.", "With an eighth of the points on the mesh for the Fermi surface, λ comes out 3% lower. The density of states on the mesh for the Fermi surface is 3% above the converged one, so λ is probably about as much too high. The figure that is given for the states at the Fermi level is the converged one, and not the mesh's. There were 2 runs, in which the phonons' mesh, the k-points and the Fermi surface's mesh stood for supercells of the following widths. At 14, 42 and 121 Å, the Fermi surface wasn't well resolved, and λ was 0.14. The run at 14, 42 and 158 Å gave this result. The phonons' own mesh wasn't refined. The phonons were calculated directly at none of the wavevectors that would double the primitive cell, so an instability there could be missed.", "The remaining notes are on the crystal's structure and ground state.", "Spin–orbit coupling takes the ground state's density of states at the Fermi level from 0.08 to 0.16 per eV per atom."], "on_the_method": {"known_error": "In our tests on 11 heavy superconductors it gave 0.4 to 3.4 times the measured transition temperatures, and typically 0.8 times. Those runs had passed the checks that this one failed."}}, "run_times": {"this_property": ["PBEsol single point (2 atoms, 5×5×5 k-mesh): 5 s on 4 vCPUs (AMD EPYC).", "PBEsol relaxation, 2 runs (2 atoms): 5 s (14×14×14 k-mesh, 2 steps) and 7 s (11×11×11 k-mesh, 5 steps) on 4 vCPUs (AMD EPYC).", "PBEsol+SOC DFPT electron–phonon coupling with its ground state, Boltzmann resistivity and Eliashberg equations (2 atoms, 9×9×9 k-mesh, 3×3×3 q-mesh, 26×26×26 fine k- and q-mesh): 16 min on 16 vCPUs (AMD EPYC).", "PBEsol+SOC DFPT electron–phonon coupling with its ground state, Boltzmann resistivity and Eliashberg equations (2 atoms, 9×9×9 k-mesh, 3×3×3 q-mesh, 34×34×34 fine k- and q-mesh): 7.6 min on 60 vCPUs (AMD EPYC).", "Together these used 12 vCPU-hours."]}}